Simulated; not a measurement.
{"formula": "TlCaIO6", "space_group": "P-31c", "property": "refractive index and optical absorption", "method": {"name": "r²SCAN by independent particles, moved to HSE06's gap, without excitons, local fields, phonons or spin–orbit coupling", "program": "dft", "known_error": "In our tests on 54 crystals with direct gaps over 1.2 eV, it missed the refractive index measured below the gap by 3% on average, while Abbe numbers were about a quarter too high, and absorption near the edge was often only half the measured."}, "notes": ["If p, d or f levels of Tl and I form a band edge, spin–orbit coupling mixes them, which can brighten a weak or forbidden transition, though not one that parity forbids, and can shrink the spread between polarisations.", "The onsets share the error of HSE06's gap. In our tests on 150 semiconductors to which it gave 1 to 4 eV, HSE06 missed the measured gap by 0.3 eV on average, and was up to about 1 eV too narrow in ionic ones.", "In our tests on five halides of Tl or Pb, HSE06's gap with the coupling was 0.4 to 1.0 eV narrower than the measured one.", "The remaining notes are on the crystal's structure and ground state.", "The gap in r²SCAN is typically 20 to 30% too narrow, by our tests."], "values": {"refractive_index_at_long_wavelengths": 1.91, "electronic_permittivity": 3.66, "refractive_index_at_589_nm": 1.95, "refractive_index_at_589_nm_by_polarisation": {"across c": 1.99, "along c": 1.89}, "birefringence_at_long_wavelengths": 0.096, "birefringence_at_589_nm": 0.101, "abbe_number": 29, "onset_of_direct_absorption_at_1_per_μm_eV": 3.85, "onset_above_band_gap_eV": 0.55, "onset_of_direct_absorption_at_10_per_μm_eV": 4.71, "direct_absorption_at_589_nm_per_μm": 0, "efficiency_of_an_ideal_solar_cell_0.5_μm_thick_by_direct_absorption_percent": 0.5}, "structure": {"cell": {"a": 5.497, "c": 9.611}, "sites": [["Tl", "2c", "1/3", "2/3", 0.25], ["Ca", "2b", 0, 0, 0], ["I", "2d", "2/3", "1/3", 0.25], ["O", "12i", 0.0502, 0.3866, 0.6374]], "relaxed_in": "r²SCAN", "starting_structure": "a calculated one from the Alexandria database"}, "ground_state": {"method": "r²SCAN", "program": "dft", "energy_above_hull_meV_per_atom": 8, "magnetic_order": "none"}, "notes_on_the_results": {"notes": ["Every transition is moved up by 1.09 eV, which makes the least direct gap 3.34 eV, as in HSE06. The band gap in HSE06 is 3.30 eV, and without phonons nothing is absorbed between the two.", "The transition across r²SCAN's least direct gap, at Γ, is weak: its Kane energy 2|p|²/m is 0.08 eV, as a mean over polarisations (0.12 across c and 0.00 along c). That is summed over the 2 transitions within about 0.03 eV of the lowest. The first transition at that point whose mean Kane energy is 1 eV or more lies 1.22 eV higher.", "Direct absorption that is under 1 per μm, but can still matter in a thick piece, begins at the least direct gap of 3.34 eV.", "Some polarisation reaches 1 per μm at 3.82 eV, and at 3.91 eV all of them do, a spread of 0.09 eV. By axis, it is first reached at 3.91 eV across c and 3.82 eV along c.", "Up to 10 eV, the mean ε₂, smoothed by 0.1 eV, has peaks of 3.0 at 6.3 eV and 2.7 at 8.4 eV."]}, "run_times": {"this_property": ["HSE06 single point with band energies (18 atoms, 48 k-points, bands at 3 k-points): 45 s on 16 vCPUs (Intel Xeon).", "r²SCAN single point with independent-particle optics (18 atoms, 75 k-points, 141 bands, k·p interpolation between the k-points): 80 s on 4 vCPUs (Intel Xeon).", "r²SCAN single point with independent-particle optics (18 atoms, 75 k-points, 1 k-point for the optics, 36 empty bands): 19 s on 4 vCPUs (Intel Xeon).", "Together these used 19 vCPU-minutes."]}}